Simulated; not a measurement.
{"formula": "C6H16F4N2Si", "space_group": "P2_1", "property": "relaxed structure and formation energy", "method": {"name": "r²SCAN+rVV10", "program": "dft", "known_error": "On molecular and organic crystals with hydrogen in our tests, none with a Hubbard U, it put 14 formation energies 0.1 eV per atom below their measured enthalpies, and made volumes 5% too small, on average. Its competing phases and elements may have used any of our builds. Put on one zero, their energies agreed within 0.13 meV per atom in nine of ten, but about one magnetic run in fifty ended in another state."}, "notes": ["A learned potential took the relaxation's first steps, and DFT finished it. No distortion of lower symmetry was looked for, except any that an order of spins or orbitals brings, so the crystal may be unstable against one.", "The hull is built from a list of measured and predicted phases of these elements, in the same method. Most of those were relaxed by a learned potential and then loosely by DFT, which in a few left the potential's cell as it was.", "The formation energy leaves out zero-point energy, which matters with so much hydrogen.", "The cohesive energy is relative to free atoms, and not to free molecules.", "An organic compound can lie far above the hull and still keep, since its bonds change only over high barriers.", "The groups are judged by their atoms' distances, and leave out bonds to metals.", "A label such as N1 counts that element's sites, in the structure's order.", "The formation energy is relative to N₂ molecules, H₂ molecules, diamond Si, graphite and F₂ molecules.", "Our list of phases has no other structure of this formula, so none was compared.", "In a crystal of molecules, the gap in r²SCAN+rVV10 was typically 35 to 45% narrower than by G₀W₀ in our tests."], "structure": {"cell": {"a": 6.218, "b": 10.468, "c": 7.549, "beta": 112.62}, "sites": [["N", "2a", 0.1997, 0, 0.1039], ["N", "2a", 0.2629, 0.1415, 0.4304], ["H", "2a", 0.0212, 0.3791, 0.8157], ["H", "2a", 0.0271, 0.0127, 0.4795], ["H", "2a", 0.0432, 0.0895, 0.8343], ["H", "2a", 0.0357, 0.2986, 0.3251], ["H", "2a", 0.0877, 0.6003, 0.7344], ["H", "2a", 0.1094, 0.4531, 0.1307], ["H", "2a", 0.1202, 0.6011, 0.0195], ["H", "2a", 0.0923, 0.2562, 0.5659], ["H", "2a", 0.2068, 0.8165, 0.9905], ["H", "2a", 0.2728, 0.8863, 0.3495], ["H", "2a", 0.31, 0.3365, 0.5079], ["H", "2a", 0.3578, 0.9359, 0.9164], ["H", "2a", 0.3582, 0.1155, 0.7288], ["H", "2a", 0.4097, 0.657, 0.3419], ["H", "2a", 0.4822, 0.8732, 0.1518], ["H", "2a", 0.4756, -0.0004, 0.618], ["Si", "2a", 0.415, 0.1489, 0.2334], ["C", "2a", 0.0112, 0.5385, 0.0642], ["C", "2a", 0.0661, 0.0492, 0.3596], ["C", "2a", 0.1274, 0.9426, 0.2531], ["C", "2a", 0.1697, 0.2669, 0.4588], ["C", "2a", 0.3201, 0.8997, 0.0363], ["C", "2a", 0.4329, 0.0999, 0.6213], ["F", "2a", 0.2026, 0.2479, 0.1082], ["F", "2a", 0.4036, 0.5369, 0.6372], ["F", "2a", 0.4158, 0.766, 0.6409], ["F", "2a", 0.478, 0.6449, 0.9358]], "relaxed_in": "r²SCAN+rVV10", "before_relaxation": {"source": "a measured one from the Crystallography Open Database", "space_group": "P2_1", "cell": {"a": 6.315, "b": 10.648, "c": 7.684, "beta": 112.18}, "sites": [["N", "2a", 0.2002, 0, 0.1078], ["N", "2a", 0.265, 0.1373, 0.4292], ["H", "2a", 0.0069, 0.3883, 0.8058], ["H", "2a", 0.0371, 0.0133, 0.4671], ["H", "2a", 0.0398, 0.0833, 0.8519], ["H", "2a", 0.0589, 0.291, 0.3445], ["H", "2a", 0.0703, 0.5924, 0.7242], ["H", "2a", 0.0916, 0.4615, 0.1191], ["H", "2a", 0.1054, 0.5905, 0.017], ["H", "2a", 0.1083, 0.2513, 0.5572], ["H", "2a", 0.2173, 0.8281, 0.9946], ["H", "2a", 0.2533, 0.8915, 0.3416], ["H", "2a", 0.3015, 0.3217, 0.5064], ["H", "2a", 0.3582, 0.9343, 0.9372], ["H", "2a", 0.3635, 0.1033, 0.7103], ["H", "2a", 0.4288, 0.6444, 0.3483], ["H", "2a", 0.4588, 0.8745, 0.1435], ["H", "2a", 0.4689, 0.0053, 0.607], ["Si", "2a", 0.4111, 0.1465, 0.2328], ["C", "2a", 0.0071, 0.537, 0.0584], ["C", "2a", 0.0685, 0.048, 0.3597], ["C", "2a", 0.1278, 0.9432, 0.2541], ["C", "2a", 0.1758, 0.2609, 0.4622], ["C", "2a", 0.3189, 0.9006, 0.0399], ["C", "2a", 0.4315, 0.0938, 0.6156], ["F", "2a", 0.2014, 0.2427, 0.1153], ["F", "2a", 0.4095, 0.5366, 0.6446], ["F", "2a", 0.4238, 0.7606, 0.6447], ["F", "2a", 0.4882, 0.6442, 0.9356]]}}, "values": {"formation_energy_eV_per_atom": -0.742, "energy_above_hull_meV_per_atom": 116, "cohesive_energy_eV_per_atom": 4.25, "band_gap_eV": 7.13, "gap_is_direct": false, "least_direct_gap_eV": 7.29, "density_g_per_cm3": 1.61, "volume_Å3_per_atom": 7.82, "magnetic_order": "none", "covalent_groups_of_non_metals_per_formula_unit": {"C6H16F4N2Si": 1}, "dimensions_of_bonding": 0, "is_polar": true, "nearest_neighbours_Å": {"H–C": 1.08, "N–C": 1.48, "Si–F": 1.65}, "neighbours": {"N1 and N2": "3 C at 1.48 to 1.49 Å and 1 Si at 2.04 to 2.05 Å", "H1, H2, H3, H4, H5, H6, H7, H8, H9, H10, H11, H12, H13, H14, H15 and H16": "1 C at 1.08 to 1.09 Å", "Si": "4 F (1 at 1.65 and 3 at 1.66 Å) and 2 N at 2.04 and 2.05 Å [SiF₄N₂ octahedron, angles 85 to 96°]", "C1, C4, C5 and C6": "3 H at 1.08 to 1.09 Å and 1 N at 1.48 to 1.49 Å", "C2 and C3": "2 H at 1.09 Å (107 to 109° apart), 1 N at 1.49 Å and 1 C at 1.51 Å (N–C–C 108 to 109°)", "F1, F2, F3 and F4": "1 Si at 1.65 to 1.66 Å"}, "lowest_mixture_of_other_formulas": [{"formula": "Si(NH3)2F4", "space_group": "P2_1/c", "share_of_atoms": 0.448, "formation_energy_eV_per_atom": -1.666, "structure_is_from": "the Materials Project"}, {"formula": "CH4", "space_group": "I-43m", "share_of_atoms": 0.431, "formation_energy_eV_per_atom": -0.258, "structure_is_from": "the Materials Project"}, {"formula": "C", "share_of_atoms": 0.121}], "energy_above_that_mixture_meV_per_atom": 116}, "measured": ["Measured at 120 K: a = 6.315 Å, b = 10.648 Å, c = 7.684 Å and β = 112.18° (Cheng et al., Chemical Communications, 2009; COD 7111534). The relaxed volume is 5.2% smaller. In the measured cell, the relaxed fractional coordinates put every atom but H within 0.07 Å of its measured place, and every H within 0.19 Å. A measured place of H is often rough, above all where it was found with X-rays, which hardly see H and put it too near the atom that it is bonded to.", "Measured: volume 8.25 Å³/atom (120 K, diffraction)."], "notes_on_the_results": {"notes": ["Its volume ends 5% smaller than in the measured structure from which it began. The calculation leaves out thermal and zero-point expansion.", "The strongest bonds, judged by their lengths, form separate H₁₆SiC₆N₂F₄ groups, and the shortest contact between those is H–F at 2.25 Å. Between atoms other than H it is C–F at 2.93 Å.", "The relaxed crystal is itself among the listed phases, and the Materials Project or the COD lists a sample in its space group.", "No moments survive from a start with parallel spins.", "The band gap is indirect, from the zone-boundary point k = (0, 0, 0.5) to Γ. The least direct gap lies at a point near k = (0.04, 0, −0.07). Here k is in the reciprocal axes of the conventional cell."]}, "run_times": {"relaxation_and_ground_state": ["The learned potential PET-MAD, first guess at the structure, which DFT may not use (58 atoms): 22 s on 4 vCPUs (Intel Xeon).", "r²SCAN+rVV10 single point (58 atoms, 24 k-points, spin-polarised): 18 s on 16 vCPUs (AMD EPYC).", "r²SCAN+rVV10 relaxation, 2 runs (58 atoms): 23 s (90 k-points, 2 steps) and 40 s (24 k-points, 11 steps) on 16 vCPUs (AMD EPYC).", "r²SCAN+rVV10 single point with band energies, 3 runs (58 atoms, 24 k-points): from 13 s (bands at 11 k-points) to 28 s (bands at 73 k-points) on 16 vCPUs (AMD EPYC), summing to 59 s.", "Together these used 39 vCPU-minutes."]}}